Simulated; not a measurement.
{"formula": "Cu2CdSiSeS3", "space_group": "Cm", "property": "electronic permittivity and Born charges", "method": {"name": "HSE06 perturbation theory, with the ions held, on the structure from r²SCAN", "program": "dft", "known_error": "In our tests of HSE06 on 19 crystals without moments, the electronic permittivity was typically 2% from the measured one, and at worst 35% too low."}, "notes": ["Those differ slightly, which adds to the error of any difference between the runs, and can by itself fail a check.", "The indices and the reflectance, at normal incidence, hold well below the gap and above the vibrations, and the polarisability is by Clausius and Mossotti's relation. A single permittivity is a mean over directions, and the single index and the reflectance follow from the mean electronic permittivity. The principal indices are listed lowest first, and the birefringence is their spread.", "Tensors have x along a and y in the plane of a and b, and a Born tensor is that of the atom at its site's listed position, with a row for each direction of the field. An element's sites are numbered in the structure's order.", "The structure's stability wasn't tested in HSE06.", "The remaining notes are on the crystal's structure and ground state.", "r²SCAN puts Cu's and Ag's filled d levels too high, so such a compound's gap is typically 0.6 to 1.1 eV too narrow, and can close."], "caution": "Some of these results are doubtful; see the notes after them.", "values": {"electronic_permittivity": 6.35, "refractive_index": 2.52, "principal_refractive_indices": [2.506, 2.506, 2.548], "birefringence": 0.042, "reflectance_below_the_gap": 0.186, "electronic_polarisability_Å3_per_formula_unit": 24.3, "electronic_permittivity_tensor": [[6.46, 0, 0.08], [0, 6.28, 0], [0.08, 0, 6.31]], "born_charges_e": [{"site": "Cu", "mean": 0.81, "tensor": [[0.77, 0.06, 0.02], [-0.1, 0.84, -0.07], [0.03, -0.1, 0.81]]}, {"site": "Cd", "mean": 2.36, "tensor": [[2.6, 0, -0.05], [0, 2.61, 0], [0, 0, 1.87]]}, {"site": "Si", "mean": 2.87, "tensor": [[2.8, 0, 0.03], [0, 2.82, 0], [-0.02, 0, 3.01]]}, {"site": "Se", "mean": -1.54, "tensor": [[-2.12, 0, -0.26], [0, -1.02, 0], [-0.24, 0, -1.47]]}, {"site": "S1", "mean": -1.76, "tensor": [[-2.49, 0, 0.33], [0, -1.11, 0], [0.3, 0, -1.67]]}, {"site": "S2", "mean": -1.78, "tensor": [[-1.17, -0.06, -0.04], [0.01, -2.48, -0.36], [-0.05, -0.33, -1.68]]}]}, "structure": {"cell": {"a": 7.823, "b": 7.805, "c": 6.473, "beta": 126.49}, "sites": [["Cu", "4b", 0, 0.2357, 0], ["Cd", "2a", 0.4908, 0, 0.4784], ["Si", "2a", 0.9813, 0, 0.4806], ["Se", "2a", 0.3443, 0, 0.7537], ["S", "2a", 0.8945, 0, 0.7394], ["S", "4b", 0.3595, 0.2823, 0.2265]], "relaxed_in": "r²SCAN", "starting_structure": "a calculated one from the Open Quantum Materials Database"}, "ground_state": {"method": "r²SCAN", "program": "dft", "energy_above_hull_meV_per_atom": 14, "magnetic_order": "none"}, "notes_on_the_results": {"notes": ["The field's k-mesh was a little too coarse. So HSE06's response is corrected by two thirds of the change that r²SCAN shows from that mesh to a converged one, since HSE06's electronic permittivity changed by about that share in our tests. Uncorrected, the mean electronic permittivity is 6.19.", "Where the gap without exact exchange is narrow or closed, as it is here, HSE06's electronic permittivity can be far off."]}, "run_times": {"this_property": ["HSE06 single point (8 atoms, 60 k-points): 29 s on 16 vCPUs (AMD EPYC).", "HSE06 DFPT permittivity and Born charges with their ground state (8 atoms, 60 k-points): 14 min on 16 vCPUs (AMD EPYC).", "r²SCAN DFPT permittivity and Born charges with their ground state (8 atoms, 60 k-points): 80 s on 16 vCPUs (AMD EPYC).", "r²SCAN DFPT permittivity and Born charges with their ground state (8 atoms, 128 k-points, further k-points of its own for the field's response): 59 s on 16 vCPUs (AMD EPYC).", "Together these used 4.4 vCPU-hours."]}}